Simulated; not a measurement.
{"formula": "Tl2SeO4", "space_group": "Pnma", "property": "the elastic constants, and the bulk, shear and Young's moduli, in HSE06+D3", "method": {"name": "small strains in HSE06, starting from the crystal as relaxed in HSE06+D3", "program": "dft", "run_in": "HSE06+D3", "in_general": "The crystal is relaxed in HSE06, with D3 dispersion if its ground state is in HSE06+D3 or has layers, chains or molecules, and strained slightly along each independent direction, in its magnetic order. Each cell's atoms are relaxed on a coarse k-mesh, and r²SCAN's change of stress on a fine one corrects for that, except in magnetic, correlated or nearly gapless insulators. The moduli are Hill's means at 0 K. The DFT code relaxes the crystal and each strained cell's atoms, and gives the stresses. Our own scripts combine them and fit the constants."}, "caution": "Some of these results are doubtful; see the notes after them.", "values": {"bulk_modulus_in_HSE06+D3_in_GPa": null, "shear_modulus_in_HSE06+D3_in_GPa": null, "Young's_modulus_in_HSE06+D3_in_GPa": null}, "structure": {"cell": {"a": 8.227, "b": 6.237, "c": 11.256}, "sites": [["Tl", "4c", 0.0013, 0.25, 0.2054], ["Tl", "4c", 0.3283, 0.25, 0.9206], ["Se", "4c", 0.2794, 0.25, 0.5802], ["O", "4c", 0.2035, 0.25, 0.4445], ["O", "4c", 0.4781, 0.25, 0.5762], ["O", "8d", 0.2135, 0.0341, 0.6484]], "relaxed_in": "HSE06+D3", "starting_structure": "a measured one from the Crystallography Open Database"}, "notes_on_the_results": {"notes": ["There are no elastic constants in HSE06+D3. The strained cells are first relaxed in r²SCAN+rVV10, from HSE06+D3's structure. There a strain of about 1% moves atoms by up to 1.25 Å, too far for the stresses to be taken as linear in it, and one cell gains 3 meV per atom by that. So in that functional, and at that lattice, the crystal is very soft along that motion, or unstable. Atoms of the site O3 move furthest, one of them roughly along [10−1], under the strain ε₃ = −1%, ε₆ = +1.5% (x along a and y in the plane of a and b)."], "on_the_method": {"caveats": ["D3's coefficients change steeply with this crystal's size, which may have given it a false cell, energy, modulus or magnetic order."]}}, "run_times": {"this_calculation": ["r²SCAN+rVV10 relaxation in a fixed cell for the elastic constants, 7 runs (28 atoms, 36 k-points): from 29 s (8 steps) to 2.6 min (10 steps) on 16 vCPUs, summing to 8.7 min."]}}